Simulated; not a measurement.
{"material": "amorphous Fe₅₀Co₃₁B₁₃C₆", "nominal_atomic_percent": {"B": 13.0, "C": 6.0, "Co": 31.0, "Fe": 50.0}, "how_its_cells_were_made": "The learned potential PET-OMat-S 1.0 cooled 4 melts of about 100 atoms (starting temperature 2500 to 3000 K) at 69 to 83 K/ps, with its pressure corrected to DFT's, to 45% of their starting temperature, and then to 300 K in a few ps. VASP, in r²SCAN at one k-point, with collinear spin from a ferromagnetic start, then relaxed each glass's atoms and volume at 0 K. So fast a quench leaves more disorder than a real glass has, and the composition may really crystallise or unmix.", "cell": "Number 3 of 4. One cell's values scatter about the glass's.", "atoms_in_the_cell": {"B": 13, "C": 6, "Co": 31, "Fe": 50}, "structure": {"method": "A learned potential's quench, relaxed in r²SCAN by VASP.", "cubic_cell_side_angstrom": 10.102, "positions_angstrom": {"B": [[5.16, 7.68, 6.01], [6.51, 4.35, 4.33], [4.42, 3.97, 7.69], [3.2, 3.23, 1.53], [1.86, 6.89, 9.71], [0.16, 3.62, 4.24], [4.82, 0.36, 4.1], [8.61, 5.31, 1.64], [2.38, 8.82, 5.81], [2.49, 4.68, 2.34], [9.09, 8.33, 7.04], [3.06, 8.0, 2.3], [5.01, 3.22, 1.63]], "C": [[10.02, 1.98, 9.24], [2.23, 9.29, 2.7], [1.95, 5.13, 6.33], [8.49, 0.17, 1.95], [2.85, 1.75, 8.66], [7.22, 5.95, 7.92]], "Co": [[3.95, 3.18, 9.7], [5.47, 6.12, 4.74], [7.82, 8.6, 2.62], [8.96, 8.17, 4.88], [7.17, 1.73, 7.5], [6.83, 3.93, 0.86], [8.14, 0.65, 3.84], [10.01, 6.23, 0.17], [5.98, 5.09, 2.53], [4.12, 1.65, 2.62], [8.23, 2.69, 5.29], [2.39, 0.33, 4.37], [9.85, 2.2, 2.75], [7.5, 6.82, 1.1], [5.86, 6.13, 9.66], [0.27, 8.07, 8.65], [6.19, 1.0, 5.54], [1.26, 0.32, 8.95], [8.11, 5.15, 9.48], [1.86, 6.51, 1.71], [0.41, 4.7, 2.42], [0.04, 3.95, 8.68], [9.73, 7.12, 2.43], [2.4, 3.49, 7.81], [4.89, 7.87, 8.07], [3.72, 7.52, 0.24], [6.07, 3.76, 8.72], [3.72, 4.53, 5.92], [7.78, 7.75, 8.9], [7.51, 6.52, 3.56], [8.12, 2.39, 9.41]], "Fe": [[1.53, 7.85, 3.96], [3.63, 5.69, 8.68], [2.41, 0.88, 6.88], [1.96, 2.81, 3.22], [7.13, 7.65, 6.58], [7.66, 2.0, 1.74], [0.2, 1.36, 4.89], [5.81, 8.61, 0.16], [1.91, 2.97, 5.57], [8.3, 0.06, 6.09], [6.23, 9.81, 8.04], [7.66, 5.39, 5.71], [0.55, 9.58, 6.45], [0.08, 4.39, 6.21], [0.84, 7.16, 6.13], [9.24, 8.63, 0.61], [6.13, 0.08, 2.45], [5.49, 7.51, 2.33], [4.0, 9.68, 1.51], [0.12, 9.61, 2.91], [8.08, 3.9, 7.43], [1.66, 2.41, 10.02], [1.89, 4.71, 0.17], [1.81, 5.2, 4.38], [4.18, 5.2, 1.07], [8.28, 3.99, 3.25], [1.91, 0.93, 1.75], [9.5, 3.54, 0.78], [4.02, 1.97, 5.16], [9.97, 1.94, 7.25], [9.16, 6.24, 7.53], [3.62, 6.27, 3.33], [3.81, 10.09, 9.18], [2.51, 8.29, 8.02], [4.01, 8.49, 4.17], [4.67, 1.82, 7.67], [9.79, 0.92, 0.72], [9.62, 5.83, 4.38], [5.63, 1.53, 0.19], [3.26, 6.89, 6.05], [8.98, 10.1, 8.45], [1.36, 5.82, 8.05], [4.15, 3.96, 3.61], [6.39, 8.86, 4.6], [6.17, 2.43, 3.57], [7.47, 0.03, 0.22], [5.86, 3.42, 6.05], [1.61, 8.76, 0.67], [5.53, 5.74, 7.12], [4.36, 9.61, 6.3]]}}, "density": {"method": "The volume that VASP's r²SCAN gave after the learned potential's quench.", "known_error": "Against 31 measured amorphous metals it was 3% high on average, and its root-mean-square error in a change was 9%.", "g_per_cm3": 7.78}}